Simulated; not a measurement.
{"formula": "Sr3NiZn2", "space_group": "Pnma", "property": "electric field gradients and quadrupole couplings", "method": {"name": "r²SCAN", "program": "our DFT code", "known_error": "In our tests on 74 crystals, none a known magnet or with a U, 83 quadrupole couplings lay typically 10% from the measured ones, but small ones can be far off, and in four salts with nearly degenerate d orbitals Fe's Mössbauer splittings were mostly 1.6 to 3 times too large."}, "notes": ["The gradients are for atoms at rest. Vzz is the tensor's principal value of largest size. A coupling is the size of eQVzz/h, for the isotope's tabulated quadrupole moment Q (Stone, IAEA, INDC(NDS)-0833, 2021). A site's number counts its element's sites in the structure's order.", "The gradient at Ni is less sure than the known error says. In our repeats of gradients over 0.3 × 10²¹ V/m² that passed our other checks, our DFT code's and VASP's sizes differed by over a quarter at 17 of 48 sites of Ni and 12 of 44 of Ir, against 4% of all others.", "The gradients are those of the magnetic state, whose order, uneven filling of the orbitals or slight distortion can give a site a gradient or an asymmetry that the structure's symmetry forbids. Where it makes a site's atoms differ, the largest is given. An NQR line leaves out the hyperfine field of that order, which would split it."], "caution": "Some of these results are doubtful; see the notes after them.", "values": {"sites": {"Sr1": {"Vzz_1e21_V_per_m2": -3.28, "asymmetry": 0.52, "isotope": "87Sr", "quadrupole_coupling_size_MHz": 24.2, "highest_NQR_line_MHz": 3.94}, "Sr2": {"Vzz_1e21_V_per_m2": 2.39, "asymmetry": 0.7, "isotope": "87Sr", "quadrupole_coupling_size_MHz": 17.6, "highest_NQR_line_MHz": 2.82}, "Sr3": {"Vzz_1e21_V_per_m2": 5.07, "asymmetry": 0.79, "isotope": "87Sr", "quadrupole_coupling_size_MHz": 37.4, "highest_NQR_line_MHz": 5.9}, "Ni": {"Vzz_1e21_V_per_m2": 1.51, "asymmetry": 0.01, "isotope": "61Ni", "quadrupole_coupling_size_MHz": 5.91, "highest_NQR_line_MHz": 2.96}, "Zn1": {"Vzz_1e21_V_per_m2": -5.39, "asymmetry": 0.48, "Vzz_axis": "towards a neighbouring Ni", "isotope": "67Zn", "quadrupole_coupling_size_MHz": 15.9, "highest_NQR_line_MHz": 4.58}, "Zn2": {"Vzz_1e21_V_per_m2": -4.83, "asymmetry": 0.77, "Vzz_axis": "along b", "isotope": "67Zn", "quadrupole_coupling_size_MHz": 14.3, "highest_NQR_line_MHz": 3.92}}}, "structure": {"cell": {"a": 12.564, "b": 4.338, "c": 13.165}, "sites": [["Sr", "4c", 0.0632, 0.25, 0.1259], ["Sr", "4c", 0.2106, 0.25, 0.7952], ["Sr", "4c", 0.3883, 0.25, 0.0528], ["Ni", "4c", 0.1246, 0.25, 0.3657], ["Zn", "4c", 0.2854, 0.25, 0.4767], ["Zn", "4c", 0.4579, 0.25, 0.8186]], "relaxed_in": "r²SCAN", "starting_structure": "a calculated one from the Alexandria database"}, "ground_state": {"method": "r²SCAN", "program": "our DFT code", "energy_above_hull_meV_per_atom": 26, "magnetic_order": "ferromagnetic", "kind_of_order_is_decided_in_this_method": false}, "notes_on_the_results": {"notes": ["At Sr1, Sr2, Sr3 and Ni, a coarser mesh of k-points may change the gradient by up to a quarter, or by 0.04 × 10²¹ V/m² where it is small.", "The remaining notes are on the crystal's structure and ground state.", "The magnetic order is undecided, since the lowest states are too close to rank with confidence. DFT often gives a metal weak moments that the real one lacks, so this one's may not be real."]}, "run_times": {"this_property": ["Our DFT code, r²SCAN single point with electric field gradients, with its SCF unconverged (24 atoms, 288 k-points, spin-polarised): 10 min on 16 vCPUs (AMD EPYC).", "Our DFT code, r²SCAN single point with electric field gradients (24 atoms, 288 k-points, spin-polarised): 29 min on 32 vCPUs (Intel Xeon).", "Our DFT code, r²SCAN single point with electric field gradients (24 atoms, 126 k-points, spin-polarised): 3.7 min on 16 vCPUs (AMD EPYC).", "Together these used 19 vCPU-hours."]}}